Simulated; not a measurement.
{"material": "amorphous Hf₀.₆Mg₀.₄O₁.₃₇N₀.₁₅ on 4H-SiC", "family": "amorphous insulators on GaN and silicon carbide", "design": {"channel": "4H-SiC", "host": "Hf", "guest": "Mg", "share": 0.4, "nitrogen": 0.1}, "what": "one periodic stack of amorphous Hf₀.₆Mg₀.₄O₁.₃₇N₀.₁₅ and 4H-SiC(0001), with two interfaces", "formula": "Hf24Mg16C120H24N8O64Si120", "method": "Quenched from the melt with the learned potential PET-MAD, and partly relaxed in r²SCAN with the channel's inner planes held. The barriers use this stack's line-up, HSE06 edges for the channel, and dielectric-dependent PBE0 edges for the vibrating glass. The channel is two mirrored halves, whose backs are capped with hydrogen and face each other across a gap.", "check_against_measurements": {"summary": "Barriers for holes were compared with 18 photoemission values from three groups, mostly of simple oxides on GaN. A change of insulator within one group's values was 0.63 eV off, against 1.03 eV for predicting no change, but among the metal oxides alone it was hardly better than predicting no change. Barriers for electrons failed the same check (1.6 eV off, no better than no change), and oxynitrides, the interface's own dipole and the other properties are unchecked.", "properties": {"barrier for holes": {"bar": "missed, with an error in a change of 0.63 eV, where 0.5 was allowed and predicting no change gives 1.03", "least_change_taken_as_resolved": "0.65 eV"}}, "failed": {"barrier for electrons": "an error in a change of 1.63 eV, against a bar of 0.50 and 1.60 for predicting no change"}}, "known_limit": "Against 12 measured cases on GaN and SiC, ten of this method's conduction edges were within about 0.8 eV, as often high as low. MgO's was about 3 eV too low, and that of an oxide of Al and Ti 1.5 eV too high. So a change in the barrier for electrons between insulators was no better than predicting none.", "caveats": ["By our own rule, a cell is partly crystallised if its cations' strongest Bragg peak is over half a perfect crystal's. Glassy ones have 0.15 to 0.4 of it, and some lie between.", "The hybrid's gaps of these glasses can miss those of real films by about 2 eV either way. Silica's is 9.9 eV against a measured 8.9 (Afanas'ev and Stesmans, 2000), and MgO's barriers on GaN are 2.3 eV for holes and 0.1 for electrons, against a measured 1.2 and 2.8 (Supardan and colleagues, 2019)."], "against_photoemission": "This very pair wasn't compared. In the check's HfO₂ on 4H-SiC, the insulator's conduction edge over the channel's valence edge is 0.23 eV above one group's measured value, and the barrier for holes is 0.57 eV above one group's measured value. Nitrogen moves the valence edge, and this design may miss by another amount.", "quench_ps": 13.8, "partly_crystallised": false, "strongest_bragg_peak_of_the_cations": 0.31, "barriers_ev": {"electrons": 0.317, "holes": 1.971}, "r2scan_gap_at_one_k_point_ev": 1.75, "largest_force_left_ev_angstrom": 0.077, "structure_from_learned_potential": {"lattice_angstrom": [[9.228, 5.328, 0.0], [-9.228, 5.328, 0.0], [0.0, 0.0, 43.434]], "sites_fractional": [["Si", 0.994, 0.4964, 0.6319], ["Si", 0.1601, 0.8348, 0.6297], ["Si", 0.9937, 0.9977, 0.6291], ["Si", 0.1648, 0.3375, 0.6313], ["Si", 0.3289, 0.6709, 0.6322], ["Si", 0.327, 0.1702, 0.6327], ["Si", 0.5, 0.5054, 0.6317], ["Si", 0.6637, 0.8368, 0.6317], ["Si", 0.4945, 0.0016, 0.6317], ["Si", 0.6631, 0.3362, 0.631], ["Si", 0.8309, 0.6688, 0.6311], ["Si", 0.8323, 0.1681, 0.628], ["C", 0.1606, 0.6661, 0.6174], ["C", 0.329, 0.0032, 0.6171], ["C", 0.1621, 0.1682, 0.6171], ["C", 0.3329, 0.5044, 0.6174], ["C", 0.4966, 0.8358, 0.6172], ["C", 0.4961, 0.3354, 0.6177], ["C", 0.6656, 0.6704, 0.6168], ["C", 0.8291, 0.9999, 0.6155], ["C", 0.6625, 0.1684, 0.617], ["C", 0.8308, 0.5013, 0.617], ["C", 0.9955, 0.8326, 0.6155], ["C", 0.9989, 0.3356, 0.6157], ["Si", 0.1655, 0.6661, 0.5733], ["Si", 0.3327, 0.0008, 0.5733], ["Si", 0.1662, 0.1672, 0.5732], ["Si", 0.3336, 0.5011, 0.5735], ["Si", 0.4993, 0.8335, 0.5734], ["Si", 0.4991, 0.3336, 0.5735], ["Si", 0.6664, 0.6673, 0.5732], ["Si", 0.8324, 0.9995, 0.5724], ["Si", 0.6654, 0.1668, 0.573], ["Si", 0.8331, 0.5003, 0.5732], ["Si", 0.9991, 0.8328, 0.5724], ["Si", 0.0004, 0.3342, 0.5726], ["C", 0.1667, 0.5, 0.5586], ["C", 0.3333, 0.8333, 0.5586], ["C", 0.1667, 1.0, 0.5586], ["C", 0.3333, 0.3333, 0.5586], ["C", 0.5, 0.6667, 0.5586], ["C", 0.5, 0.1667, 0.5586], ["C", 0.6667, 0.5, 0.5586], ["C", 0.8333, 0.8333, 0.5586], ["C", 0.6667, 1.0, 0.5586], ["C", 0.8333, 0.3333, 0.5586], ["C", 0.0, 0.6667, 0.5586], ["C", 0.0, 0.1667, 0.5586], ["Si", 0.1667, 0.5, 0.515], ["Si", 0.3333, 0.8333, 0.515], ["Si", 0.1667, 1.0, 0.515], ["Si", 0.3333, 0.3333, 0.515], ["Si", 0.5, 0.6667, 0.515], ["Si", 0.5, 0.1667, 0.515], ["Si", 0.6667, 0.5, 0.515], ["Si", 0.8333, 0.8333, 0.515], ["Si", 0.6667, 1.0, 0.515], ["Si", 0.8333, 0.3333, 0.515], ["Si", 0.0, 0.6667, 0.515], ["Si", 0.0, 0.1667, 0.515], ["C", 0.1667, 0.6667, 0.5005], ["C", 0.3333, 0.0, 0.5005], ["C", 0.1667, 0.1667, 0.5005], ["C", 0.3333, 0.5, 0.5005], ["C", 0.5, 0.8333, 0.5005], ["C", 0.5, 0.3333, 0.5005], ["C", 0.6667, 0.6667, 0.5005], ["C", 0.8333, 0.0, 0.5005], ["C", 0.6667, 0.1667, 0.5005], ["C", 0.8333, 0.5, 0.5005], ["C", 0.0, 0.8333, 0.5005], ["C", 0.0, 0.3333, 0.5005], ["Si", 0.1667, 0.6667, 0.457], ["Si", 0.3333, 0.0, 0.457], ["Si", 0.1667, 0.1667, 0.457], ["Si", 0.3333, 0.5, 0.457], ["Si", 0.5, 0.8333, 0.457], ["Si", 0.5, 0.3333, 0.457], ["Si", 0.6667, 0.6667, 0.457], ["Si", 0.8333, 0.0, 0.457], ["Si", 0.6667, 0.1667, 0.457], ["Si", 0.8333, 0.5, 0.457], ["Si", 0.0, 0.8333, 0.457], ["Si", 0.0, 0.3333, 0.457], ["C", 1.0, 0.5, 0.4427], ["C", 0.1667, 0.8333, 0.4427], ["C", 0.0, 0.0, 0.4427], ["C", 0.1667, 0.3333, 0.4427], ["C", 0.3333, 0.6667, 0.4427], ["C", 0.3333, 0.1667, 0.4427], ["C", 0.5, 0.5, 0.4427], ["C", 0.6667, 0.8333, 0.4427], ["C", 0.5, 1.0, 0.4427], ["C", 0.6667, 0.3333, 0.4427], ["C", 0.8333, 0.6667, 0.4427], ["C", 0.8333, 0.1667, 0.4427], ["Si", 1.0, 0.5, 0.3991], ["Si", 0.1667, 0.8333, 0.3991], ["Si", 0.0, 0.0, 0.3991], ["Si", 0.1667, 0.3333, 0.3991], ["Si", 0.3333, 0.6667, 0.3991], ["Si", 0.3333, 0.1667, 0.3991], ["Si", 0.5, 0.5, 0.3991], ["Si", 0.6667, 0.8333, 0.3991], ["Si", 0.5, 1.0, 0.3991], ["Si", 0.6667, 0.3333, 0.3991], ["Si", 0.8333, 0.6667, 0.3991], ["Si", 0.8333, 0.1667, 0.3991], ["C", 0.1667, 0.6667, 0.3845], ["C", 0.3333, 0.0, 0.3845], ["C", 0.1667, 0.1667, 0.3845], ["C", 0.3333, 0.5, 0.3845], ["C", 0.5, 0.8333, 0.3845], ["C", 0.5, 0.3333, 0.3845], ["C", 0.6667, 0.6667, 0.3845], ["C", 0.8333, 0.0, 0.3845], ["C", 0.6667, 0.1667, 0.3845], ["C", 0.8333, 0.5, 0.3845], ["C", 0.0, 0.8333, 0.3845], ["C", 0.0, 0.3333, 0.3845], ["H", 0.1667, 0.6667, 0.3599], ["H", 0.3333, 0.0, 0.3599], ["H", 0.1667, 0.1667, 0.3599], ["H", 0.3333, 0.5, 0.3599], ["H", 0.5, 0.8333, 0.3599], ["H", 0.5, 0.3333, 0.3599], ["H", 0.6667, 0.6667, 0.3599], ["H", 0.8333, 0.0, 0.3599], ["H", 0.6667, 0.1667, 0.3599], ["H", 0.8333, 0.5, 0.3599], ["H", 0.0, 0.8333, 0.3599], ["H", 0.0, 0.3333, 0.3599], ["Si", 0.0034, 0.5021, 0.9994], ["Si", 0.1699, 0.8363, 0.9987], ["Si", 0.0042, 0.0023, 0.998], ["Si", 0.1681, 0.3323, 0.0006], ["Si", 0.3316, 0.668, 0.002], ["Si", 0.3362, 0.1663, 0.9977], ["Si", 0.5023, 0.5016, 0.9992], ["Si", 0.674, 0.8395, 0.0015], ["Si", 0.5021, 0.0036, 0.9992], ["Si", 0.6687, 0.335, 0.0002], ["Si", 0.8392, 0.6715, 0.9991], ["Si", 0.8364, 0.17, 0.9998], ["C", 0.1662, 0.6686, 0.0146], ["C", 0.3358, 0.9994, 0.0141], ["C", 0.1684, 0.1671, 0.0141], ["C", 0.3349, 0.5012, 0.0143], ["C", 0.5028, 0.8358, 0.014], ["C", 0.5032, 0.3364, 0.0141], ["C", 0.6702, 0.6696, 0.014], ["C", 0.8385, 0.0053, 0.0141], ["C", 0.6692, 0.1682, 0.014], ["C", 0.8366, 0.5025, 0.0136], ["C", 0.004, 0.8365, 0.0137], ["C", 0.0016, 0.3351, 0.0142], ["Si", 0.1661, 0.6671, 0.0581], ["Si", 0.3336, 0.9999, 0.0574], ["Si", 0.1669, 0.1663, 0.0574], ["Si", 0.3337, 0.4997, 0.058], ["Si", 0.5004, 0.834, 0.058], ["Si", 0.5004, 0.3339, 0.0575], ["Si", 0.6673, 0.6668, 0.0578], ["Si", 0.8348, 0.0013, 0.0579], ["Si", 0.6668, 0.1668, 0.0578], ["Si", 0.8339, 0.5006, 0.0576], ["Si", 0.0011, 0.8343, 0.0574], ["Si", 1.0, 0.3334, 0.0579], ["C", 0.1667, 0.5, 0.0723], ["C", 0.3333, 0.8333, 0.0723], ["C", 0.1667, 1.0, 0.0723], ["C", 0.3333, 0.3333, 0.0723], ["C", 0.5, 0.6667, 0.0723], ["C", 0.5, 0.1667, 0.0723], ["C", 0.6667, 0.5, 0.0723], ["C", 0.8333, 0.8333, 0.0723], ["C", 0.6667, 1.0, 0.0723], ["C", 0.8333, 0.3333, 0.0723], ["C", 0.0, 0.6667, 0.0723], ["C", 0.0, 0.1667, 0.0723], ["Si", 0.1667, 0.5, 0.1159], ["Si", 0.3333, 0.8333, 0.1159], ["Si", 0.1667, 1.0, 0.1159], ["Si", 0.3333, 0.3333, 0.1159], ["Si", 0.5, 0.6667, 0.1159], ["Si", 0.5, 0.1667, 0.1159], ["Si", 0.6667, 0.5, 0.1159], ["Si", 0.8333, 0.8333, 0.1159], ["Si", 0.6667, 1.0, 0.1159], ["Si", 0.8333, 0.3333, 0.1159], ["Si", 0.0, 0.6667, 0.1159], ["Si", 0.0, 0.1667, 0.1159], ["C", 0.1667, 0.6667, 0.1305], ["C", 0.3333, 0.0, 0.1305], ["C", 0.1667, 0.1667, 0.1305], ["C", 0.3333, 0.5, 0.1305], ["C", 0.5, 0.8333, 0.1305], ["C", 0.5, 0.3333, 0.1305], ["C", 0.6667, 0.6667, 0.1305], ["C", 0.8333, 0.0, 0.1305], ["C", 0.6667, 0.1667, 0.1305], ["C", 0.8333, 0.5, 0.1305], ["C", 0.0, 0.8333, 0.1305], ["C", 0.0, 0.3333, 0.1305], ["Si", 0.1667, 0.6667, 0.1739], ["Si", 0.3333, 0.0, 0.1739], ["Si", 0.1667, 0.1667, 0.1739], ["Si", 0.3333, 0.5, 0.1739], ["Si", 0.5, 0.8333, 0.1739], ["Si", 0.5, 0.3333, 0.1739], ["Si", 0.6667, 0.6667, 0.1739], ["Si", 0.8333, 0.0, 0.1739], ["Si", 0.6667, 0.1667, 0.1739], ["Si", 0.8333, 0.5, 0.1739], ["Si", 0.0, 0.8333, 0.1739], ["Si", 0.0, 0.3333, 0.1739], ["C", 1.0, 0.5, 0.1883], ["C", 0.1667, 0.8333, 0.1883], ["C", 0.0, 0.0, 0.1883], ["C", 0.1667, 0.3333, 0.1883], ["C", 0.3333, 0.6667, 0.1883], ["C", 0.3333, 0.1667, 0.1883], ["C", 0.5, 0.5, 0.1883], ["C", 0.6667, 0.8333, 0.1883], ["C", 0.5, 1.0, 0.1883], ["C", 0.6667, 0.3333, 0.1883], ["C", 0.8333, 0.6667, 0.1883], ["C", 0.8333, 0.1667, 0.1883], ["Si", 1.0, 0.5, 0.2319], ["Si", 0.1667, 0.8333, 0.2319], ["Si", 0.0, 0.0, 0.2319], ["Si", 0.1667, 0.3333, 0.2319], ["Si", 0.3333, 0.6667, 0.2319], ["Si", 0.3333, 0.1667, 0.2319], ["Si", 0.5, 0.5, 0.2319], ["Si", 0.6667, 0.8333, 0.2319], ["Si", 0.5, 1.0, 0.2319], ["Si", 0.6667, 0.3333, 0.2319], ["Si", 0.8333, 0.6667, 0.2319], ["Si", 0.8333, 0.1667, 0.2319], ["C", 0.1667, 0.6667, 0.2464], ["C", 0.3333, 0.0, 0.2464], ["C", 0.1667, 0.1667, 0.2464], ["C", 0.3333, 0.5, 0.2464], ["C", 0.5, 0.8333, 0.2464], ["C", 0.5, 0.3333, 0.2464], ["C", 0.6667, 0.6667, 0.2464], ["C", 0.8333, 0.0, 0.2464], ["C", 0.6667, 0.1667, 0.2464], ["C", 0.8333, 0.5, 0.2464], ["C", 0.0, 0.8333, 0.2464], ["C", 0.0, 0.3333, 0.2464], ["H", 0.1667, 0.6667, 0.271], ["H", 0.3333, 0.0, 0.271], ["H", 0.1667, 0.1667, 0.271], ["H", 0.3333, 0.5, 0.271], ["H", 0.5, 0.8333, 0.271], ["H", 0.5, 0.3333, 0.271], ["H", 0.6667, 0.6667, 0.271], ["H", 0.8333, 0.0, 0.271], ["H", 0.6667, 0.1667, 0.271], ["H", 0.8333, 0.5, 0.271], ["H", 0.0, 0.8333, 0.271], ["H", 0.0, 0.3333, 0.271], ["O", 0.8878, 0.8805, 0.9006], ["O", 0.3875, 0.2173, 0.8344], ["O", 0.9752, 0.3509, 0.724], ["Mg", 0.3212, 0.3137, 0.9404], ["O", 0.8273, 0.1103, 0.7792], ["O", 0.8391, 0.6525, 0.845], ["O", 0.681, 0.3361, 0.9619], ["Hf", 0.3139, 0.8528, 0.6958], ["N", 0.006, 0.0497, 0.7231], ["O", 0.5263, 0.6886, 0.899], ["N", 0.5456, 0.1414, 0.7803], ["O", 0.1721, 0.8371, 0.7822], ["Mg", 0.3191, 0.0235, 0.7642], ["O", 0.6957, 0.5089, 0.8975], ["O", 0.1683, 0.8285, 0.9603], ["O", 0.6035, 0.6434, 0.726], ["O", 0.8325, 0.6696, 0.6694], ["N", 0.6039, 0.8317, 0.7853], ["O", 0.5178, 0.5225, 0.6698], ["Mg", 0.6698, 0.5066, 0.8206], ["O", 0.9906, 0.173, 0.9061], ["Hf", 0.063, 0.0525, 0.8821], ["Hf", 0.2011, 0.8271, 0.8737], ["O", 0.7525, 0.4132, 0.7256], ["O", 0.3793, 0.6954, 0.8527], ["Mg", 0.0001, 0.8301, 0.9355], ["Hf", 0.2379, 0.7021, 0.7612], ["O", 0.2404, 0.4163, 0.838], ["O", 0.1757, 0.9637, 0.9032], ["Hf", 0.3332, 0.5016, 0.879], ["Hf", 0.8002, 0.2905, 0.6966], ["O", 0.6833, 0.0203, 0.9058], ["Mg", 0.8553, 0.1849, 0.8712], ["O", 0.8397, 0.1755, 0.9604], ["Hf", 0.675, 0.5308, 0.7006], ["O", 0.0194, 0.5007, 0.9612], ["Mg", 0.5033, 0.6883, 0.6927], ["O", 0.7461, 0.5453, 0.7789], ["Hf", 0.0236, 0.3477, 0.9323], ["O", 0.4043, 0.898, 0.7405], ["O", 0.1087, 0.3066, 0.7896], ["Mg", 0.7168, 0.7004, 0.8763], ["Hf", 0.0054, 0.2077, 0.7496], ["O", 0.5126, 0.0151, 0.9608], ["Mg", 0.9128, 0.5681, 0.7493], ["O", 0.1071, 0.9285, 0.8462], ["Hf", 0.1656, 0.494, 0.6997], ["O", 0.8729, 0.7117, 0.7279], ["O", 0.3149, 0.1796, 0.6702], ["Hf", 0.2897, 0.2931, 0.8061], ["O", 0.8857, 0.8583, 0.7956], ["O", 0.9825, 0.4699, 0.6702], ["O", 0.8347, 0.1673, 0.6657], ["Hf", 0.0983, 0.472, 0.8164], ["O", 0.3348, 0.6201, 0.7305], ["O", 0.3493, 0.8346, 0.9052], ["O", 0.4031, 0.9603, 0.8513], ["Mg", 0.7455, 0.7276, 0.7618], ["Hf", 0.2703, 0.2007, 0.7138], ["Hf", 0.8763, 0.5018, 0.8705], ["O", 0.8428, 0.6722, 0.9613], ["O", 0.3286, 0.6733, 0.9636], ["Hf", 0.5029, 0.6886, 0.9436], ["O", 0.7245, 0.0948, 0.7206], ["O", 0.8453, 0.3305, 0.9063], ["O", 0.986, 0.9869, 0.9607], ["O", 0.9522, 0.3773, 0.8495], ["Hf", 0.6602, 0.1747, 0.9316], ["O", 0.1633, 0.3317, 0.9623], ["Mg", 0.1789, 0.6744, 0.9345], ["O", 0.4766, 0.9964, 0.6696], ["Hf", 0.6161, 0.0101, 0.7606], ["O", 0.2141, 0.3487, 0.7281], ["O", 0.1688, 0.3533, 0.6687], ["O", 0.6781, 0.8486, 0.9627], ["Mg", 0.8384, 0.9966, 0.9337], ["Hf", 0.5287, 0.8875, 0.8735], ["Mg", 0.6851, 0.5048, 0.9423], ["O", 0.1906, 0.508, 0.9093], ["O", 0.5173, 0.1802, 0.9037], ["Hf", 0.0086, 0.7814, 0.8147], ["O", 0.125, 0.6701, 0.7207], ["Hf", 0.0158, 0.8748, 0.702], ["O", 0.6802, 0.066, 0.8421], ["Mg", 0.3317, 0.008, 0.9354], ["O", 0.9729, 0.9747, 0.6664], ["N", 0.6744, 0.347, 0.8459], ["Mg", 0.4137, 0.4978, 0.7455], ["Mg", 0.6055, 0.3444, 0.76], ["O", 0.4545, 0.4791, 0.7899], ["O", 0.6603, 0.8165, 0.8471], ["O", 0.1496, 0.8396, 0.6682], ["Hf", 0.4847, 0.6649, 0.8169], ["O", 0.6722, 0.3475, 0.6694], ["N", 0.3203, 0.6801, 0.6721], ["Mg", 0.8295, 0.0127, 0.6909], ["O", 0.2291, 0.986, 0.7193], ["O", 0.5285, 0.5288, 0.8499], ["Hf", 0.5112, 0.3364, 0.8773], ["O", 0.9564, 0.0842, 0.8467], ["O", 0.0355, 0.5384, 0.7784], ["Hf", 0.5472, 0.1478, 0.8277], ["O", 0.0852, 0.6571, 0.8396], ["N", 0.318, 0.3146, 0.8933], ["O", 0.4785, 0.3539, 0.7258], ["N", 0.5038, 0.5121, 0.9588], ["O", 0.0333, 0.6661, 0.9001], ["N", 0.338, 0.1629, 0.9602], ["Hf", 0.7941, 0.969, 0.8153], ["O", 0.2969, 0.6231, 0.7962], ["O", 0.2718, 0.18, 0.768], ["O", 0.6657, 0.8445, 0.6696]]}, "structure_after_r2scan": {"lattice_angstrom": [[9.228, 5.328, 0.0], [-9.228, 5.328, 0.0], [0.0, 0.0, 43.434]], "sites_fractional": [["Si", 0.9943, 0.494, 0.6319], ["Si", 0.1607, 0.8326, 0.6298], ["Si", 0.9947, 0.996, 0.6293], ["Si", 0.1651, 0.335, 0.631], ["Si", 0.3295, 0.6682, 0.6324], ["Si", 0.3272, 0.1675, 0.6329], ["Si", 0.5005, 0.5026, 0.6318], ["Si", 0.6642, 0.8346, 0.6317], ["Si", 0.4948, 0.9992, 0.6317], ["Si", 0.6637, 0.334, 0.631], ["Si", 0.8315, 0.6672, 0.631], ["Si", 0.8325, 0.1655, 0.6281], ["C", 0.1611, 0.6642, 0.6175], ["C", 0.3295, 0.0012, 0.6172], ["C", 0.1626, 0.1663, 0.6171], ["C", 0.3335, 0.5022, 0.6174], ["C", 0.4972, 0.8339, 0.6172], ["C", 0.4965, 0.333, 0.6178], ["C", 0.6658, 0.6683, 0.6168], ["C", 0.8298, 0.998, 0.6155], ["C", 0.6629, 0.1664, 0.617], ["C", 0.8312, 0.4996, 0.617], ["C", 0.9964, 0.8312, 0.6155], ["C", 0.9988, 0.3333, 0.6156], ["Si", 0.1655, 0.6657, 0.5734], ["Si", 0.3328, 0.0005, 0.5734], ["Si", 0.1661, 0.1667, 0.5733], ["Si", 0.3338, 0.5008, 0.5736], ["Si", 0.4994, 0.8331, 0.5735], ["Si", 0.4991, 0.3331, 0.5736], ["Si", 0.6664, 0.667, 0.5733], ["Si", 0.8324, 0.9991, 0.5725], ["Si", 0.6653, 0.1663, 0.5731], ["Si", 0.8333, 0.5, 0.5732], ["Si", 0.9992, 0.8325, 0.5725], ["Si", 0.0003, 0.3337, 0.5726], ["C", 0.1667, 0.5, 0.5586], ["C", 0.3333, 0.8333, 0.5586], ["C", 0.1667, 1.0, 0.5586], ["C", 0.3333, 0.3333, 0.5586], ["C", 0.5, 0.6667, 0.5586], ["C", 0.5, 0.1667, 0.5586], ["C", 0.6667, 0.5, 0.5586], ["C", 0.8333, 0.8333, 0.5586], ["C", 0.6667, 1.0, 0.5586], ["C", 0.8333, 0.3333, 0.5586], ["C", 0.0, 0.6667, 0.5586], ["C", 0.0, 0.1667, 0.5586], ["Si", 0.1667, 0.5, 0.515], ["Si", 0.3333, 0.8333, 0.515], ["Si", 0.1667, 1.0, 0.515], ["Si", 0.3333, 0.3333, 0.515], ["Si", 0.5, 0.6667, 0.515], ["Si", 0.5, 0.1667, 0.515], ["Si", 0.6667, 0.5, 0.515], ["Si", 0.8333, 0.8333, 0.515], ["Si", 0.6667, 1.0, 0.515], ["Si", 0.8333, 0.3333, 0.515], ["Si", 0.0, 0.6667, 0.515], ["Si", 0.0, 0.1667, 0.515], ["C", 0.1667, 0.6667, 0.5005], ["C", 0.3333, 0.0, 0.5005], ["C", 0.1667, 0.1667, 0.5005], ["C", 0.3333, 0.5, 0.5005], ["C", 0.5, 0.8333, 0.5005], ["C", 0.5, 0.3333, 0.5005], ["C", 0.6667, 0.6667, 0.5005], ["C", 0.8333, 0.0, 0.5005], ["C", 0.6667, 0.1667, 0.5005], ["C", 0.8333, 0.5, 0.5005], ["C", 0.0, 0.8333, 0.5005], ["C", 0.0, 0.3333, 0.5005], ["Si", 0.1667, 0.6667, 0.457], ["Si", 0.3333, 0.0, 0.457], ["Si", 0.1667, 0.1667, 0.457], ["Si", 0.3333, 0.5, 0.457], ["Si", 0.5, 0.8333, 0.457], ["Si", 0.5, 0.3333, 0.457], ["Si", 0.6667, 0.6667, 0.457], ["Si", 0.8333, 0.0, 0.457], ["Si", 0.6667, 0.1667, 0.457], ["Si", 0.8333, 0.5, 0.457], ["Si", 0.0, 0.8333, 0.457], ["Si", 0.0, 0.3333, 0.457], ["C", 1.0, 0.5, 0.4427], ["C", 0.1667, 0.8333, 0.4427], ["C", 0.0, 0.0, 0.4427], ["C", 0.1667, 0.3333, 0.4427], ["C", 0.3333, 0.6667, 0.4427], ["C", 0.3333, 0.1667, 0.4427], ["C", 0.5, 0.5, 0.4427], ["C", 0.6667, 0.8333, 0.4427], ["C", 0.5, 1.0, 0.4427], ["C", 0.6667, 0.3333, 0.4427], ["C", 0.8333, 0.6667, 0.4427], ["C", 0.8333, 0.1667, 0.4427], ["Si", 1.0, 0.5, 0.3991], ["Si", 0.1667, 0.8333, 0.3991], ["Si", 0.0, 0.0, 0.3991], ["Si", 0.1667, 0.3333, 0.3991], ["Si", 0.3333, 0.6667, 0.3991], ["Si", 0.3333, 0.1667, 0.3991], ["Si", 0.5, 0.5, 0.3991], ["Si", 0.6667, 0.8333, 0.3991], ["Si", 0.5, 1.0, 0.3991], ["Si", 0.6667, 0.3333, 0.3991], ["Si", 0.8333, 0.6667, 0.3991], ["Si", 0.8333, 0.1667, 0.3991], ["C", 0.1667, 0.6667, 0.3845], ["C", 0.3333, 0.0, 0.3845], ["C", 0.1667, 0.1667, 0.3845], ["C", 0.3333, 0.5, 0.3845], ["C", 0.5, 0.8333, 0.3845], ["C", 0.5, 0.3333, 0.3845], ["C", 0.6667, 0.6667, 0.3845], ["C", 0.8333, 0.0, 0.3845], ["C", 0.6667, 0.1667, 0.3845], ["C", 0.8333, 0.5, 0.3845], ["C", 0.0, 0.8333, 0.3845], ["C", 0.0, 0.3333, 0.3845], ["H", 0.1667, 0.6667, 0.3599], ["H", 0.3333, 0.0, 0.3599], ["H", 0.1667, 0.1667, 0.3599], ["H", 0.3333, 0.5, 0.3599], ["H", 0.5, 0.8333, 0.3599], ["H", 0.5, 0.3333, 0.3599], ["H", 0.6667, 0.6667, 0.3599], ["H", 0.8333, 0.0, 0.3599], ["H", 0.6667, 0.1667, 0.3599], ["H", 0.8333, 0.5, 0.3599], ["H", 0.0, 0.8333, 0.3599], ["H", 0.0, 0.3333, 0.3599], ["Si", 0.0037, 0.4991, 0.9995], ["Si", 0.17, 0.8335, 0.9991], ["Si", 0.0038, 0.9992, 0.9984], ["Si", 0.1679, 0.3295, 0.001], ["Si", 0.3317, 0.6656, 0.0024], ["Si", 0.336, 0.1639, 0.9977], ["Si", 0.5022, 0.4999, 0.9993], ["Si", 0.6733, 0.8363, 0.0015], ["Si", 0.5021, 0.0009, 0.9995], ["Si", 0.669, 0.3322, 0.0001], ["Si", 0.839, 0.6688, 0.9993], ["Si", 0.8366, 0.1671, 0.0], ["C", 0.1663, 0.6661, 0.0147], ["C", 0.3359, 0.9975, 0.0142], ["C", 0.1682, 0.1647, 0.0143], ["C", 0.3345, 0.4989, 0.0145], ["C", 0.5029, 0.8336, 0.0142], ["C", 0.5035, 0.3343, 0.014], ["C", 0.6705, 0.6675, 0.0141], ["C", 0.8379, 0.0024, 0.0142], ["C", 0.6695, 0.166, 0.014], ["C", 0.8368, 0.5, 0.0136], ["C", 0.0041, 0.834, 0.0139], ["C", 0.0016, 0.3326, 0.0143], ["Si", 0.1661, 0.6667, 0.0581], ["Si", 0.3335, 0.9995, 0.0575], ["Si", 0.1668, 0.1657, 0.0575], ["Si", 0.3336, 0.4992, 0.058], ["Si", 0.5003, 0.8337, 0.058], ["Si", 0.5004, 0.3336, 0.0574], ["Si", 0.6673, 0.6663, 0.0577], ["Si", 0.8346, 0.0007, 0.0579], ["Si", 0.6668, 0.1664, 0.0578], ["Si", 0.8339, 0.5001, 0.0575], ["Si", 0.0011, 0.8338, 0.0575], ["Si", 0.9999, 0.3329, 0.058], ["C", 0.1667, 0.5, 0.0723], ["C", 0.3333, 0.8333, 0.0723], ["C", 0.1667, 1.0, 0.0723], ["C", 0.3333, 0.3333, 0.0723], ["C", 0.5, 0.6667, 0.0723], ["C", 0.5, 0.1667, 0.0723], ["C", 0.6667, 0.5, 0.0723], ["C", 0.8333, 0.8333, 0.0723], ["C", 0.6667, 1.0, 0.0723], ["C", 0.8333, 0.3333, 0.0723], ["C", 0.0, 0.6667, 0.0723], ["C", 0.0, 0.1667, 0.0723], ["Si", 0.1667, 0.5, 0.1159], ["Si", 0.3333, 0.8333, 0.1159], ["Si", 0.1667, 1.0, 0.1159], ["Si", 0.3333, 0.3333, 0.1159], ["Si", 0.5, 0.6667, 0.1159], ["Si", 0.5, 0.1667, 0.1159], ["Si", 0.6667, 0.5, 0.1159], ["Si", 0.8333, 0.8333, 0.1159], ["Si", 0.6667, 1.0, 0.1159], ["Si", 0.8333, 0.3333, 0.1159], ["Si", 0.0, 0.6667, 0.1159], ["Si", 0.0, 0.1667, 0.1159], ["C", 0.1667, 0.6667, 0.1305], ["C", 0.3333, 0.0, 0.1305], ["C", 0.1667, 0.1667, 0.1305], ["C", 0.3333, 0.5, 0.1305], ["C", 0.5, 0.8333, 0.1305], ["C", 0.5, 0.3333, 0.1305], ["C", 0.6667, 0.6667, 0.1305], ["C", 0.8333, 0.0, 0.1305], ["C", 0.6667, 0.1667, 0.1305], ["C", 0.8333, 0.5, 0.1305], ["C", 0.0, 0.8333, 0.1305], ["C", 0.0, 0.3333, 0.1305], ["Si", 0.1667, 0.6667, 0.1739], ["Si", 0.3333, 0.0, 0.1739], ["Si", 0.1667, 0.1667, 0.1739], ["Si", 0.3333, 0.5, 0.1739], ["Si", 0.5, 0.8333, 0.1739], ["Si", 0.5, 0.3333, 0.1739], ["Si", 0.6667, 0.6667, 0.1739], ["Si", 0.8333, 0.0, 0.1739], ["Si", 0.6667, 0.1667, 0.1739], ["Si", 0.8333, 0.5, 0.1739], ["Si", 0.0, 0.8333, 0.1739], ["Si", 0.0, 0.3333, 0.1739], ["C", 1.0, 0.5, 0.1883], ["C", 0.1667, 0.8333, 0.1883], ["C", 0.0, 0.0, 0.1883], ["C", 0.1667, 0.3333, 0.1883], ["C", 0.3333, 0.6667, 0.1883], ["C", 0.3333, 0.1667, 0.1883], ["C", 0.5, 0.5, 0.1883], ["C", 0.6667, 0.8333, 0.1883], ["C", 0.5, 1.0, 0.1883], ["C", 0.6667, 0.3333, 0.1883], ["C", 0.8333, 0.6667, 0.1883], ["C", 0.8333, 0.1667, 0.1883], ["Si", 1.0, 0.5, 0.2319], ["Si", 0.1667, 0.8333, 0.2319], ["Si", 0.0, 0.0, 0.2319], ["Si", 0.1667, 0.3333, 0.2319], ["Si", 0.3333, 0.6667, 0.2319], ["Si", 0.3333, 0.1667, 0.2319], ["Si", 0.5, 0.5, 0.2319], ["Si", 0.6667, 0.8333, 0.2319], ["Si", 0.5, 1.0, 0.2319], ["Si", 0.6667, 0.3333, 0.2319], ["Si", 0.8333, 0.6667, 0.2319], ["Si", 0.8333, 0.1667, 0.2319], ["C", 0.1667, 0.6667, 0.2464], ["C", 0.3333, 0.0, 0.2464], ["C", 0.1667, 0.1667, 0.2464], ["C", 0.3333, 0.5, 0.2464], ["C", 0.5, 0.8333, 0.2464], ["C", 0.5, 0.3333, 0.2464], ["C", 0.6667, 0.6667, 0.2464], ["C", 0.8333, 0.0, 0.2464], ["C", 0.6667, 0.1667, 0.2464], ["C", 0.8333, 0.5, 0.2464], ["C", 0.0, 0.8333, 0.2464], ["C", 0.0, 0.3333, 0.2464], ["H", 0.1667, 0.6667, 0.271], ["H", 0.3333, 0.0, 0.271], ["H", 0.1667, 0.1667, 0.271], ["H", 0.3333, 0.5, 0.271], ["H", 0.5, 0.8333, 0.271], ["H", 0.5, 0.3333, 0.271], ["H", 0.6667, 0.6667, 0.271], ["H", 0.8333, 0.0, 0.271], ["H", 0.6667, 0.1667, 0.271], ["H", 0.8333, 0.5, 0.271], ["H", 0.0, 0.8333, 0.271], ["H", 0.0, 0.3333, 0.271], ["O", 0.8904, 0.8716, 0.901], ["O", 0.3922, 0.2078, 0.834], ["O", 0.9776, 0.3471, 0.7239], ["Mg", 0.3224, 0.3108, 0.9408], ["O", 0.8289, 0.1023, 0.7797], ["O", 0.8433, 0.6417, 0.8453], ["O", 0.6817, 0.3316, 0.9618], ["Hf", 0.3153, 0.8477, 0.6956], ["N", 0.0018, 0.0381, 0.724], ["O", 0.5315, 0.6795, 0.899], ["N", 0.5484, 0.1309, 0.7802], ["O", 0.1765, 0.8267, 0.7828], ["Mg", 0.3212, 0.0122, 0.7643], ["O", 0.6984, 0.4982, 0.8978], ["O", 0.169, 0.8238, 0.9607], ["O", 0.6077, 0.6361, 0.7261], ["O", 0.8338, 0.6679, 0.6694], ["N", 0.6073, 0.8228, 0.7854], ["O", 0.5193, 0.5178, 0.6699], ["Mg", 0.6752, 0.4959, 0.8209], ["O", 0.9946, 0.1655, 0.9066], ["Hf", 0.0653, 0.0423, 0.8826], ["Hf", 0.2058, 0.8179, 0.8743], ["O", 0.7546, 0.4075, 0.7255], ["O", 0.3835, 0.6862, 0.8525], ["Mg", 0.002, 0.8258, 0.9366], ["Hf", 0.241, 0.6923, 0.7614], ["O", 0.245, 0.4069, 0.8378], ["O", 0.1787, 0.9543, 0.9036], ["Hf", 0.3377, 0.4933, 0.8789], ["Hf", 0.8042, 0.2881, 0.6962], ["O", 0.6855, 0.0118, 0.9063], ["Mg", 0.8595, 0.1756, 0.8716], ["O", 0.8409, 0.1708, 0.9607], ["Hf", 0.6784, 0.5252, 0.7003], ["O", 0.0207, 0.4949, 0.9614], ["Mg", 0.5063, 0.6828, 0.6929], ["O", 0.7501, 0.5374, 0.7792], ["Hf", 0.026, 0.3419, 0.9326], ["O", 0.4076, 0.8889, 0.7402], ["O", 0.1102, 0.2951, 0.7894], ["Mg", 0.7204, 0.6902, 0.8762], ["Hf", 0.0031, 0.1998, 0.7492], ["O", 0.5132, 0.0105, 0.9611], ["Mg", 0.9163, 0.5601, 0.7494], ["O", 0.1102, 0.9186, 0.8466], ["Hf", 0.1681, 0.4879, 0.6997], ["O", 0.8774, 0.7041, 0.728], ["O", 0.3147, 0.1731, 0.6704], ["Hf", 0.2906, 0.2814, 0.806], ["O", 0.8908, 0.8494, 0.7965], ["O", 0.9827, 0.4661, 0.6702], ["O", 0.8336, 0.1621, 0.6657], ["Hf", 0.1021, 0.4605, 0.8162], ["O", 0.337, 0.6078, 0.7307], ["O", 0.3537, 0.8231, 0.9057], ["O", 0.4067, 0.9498, 0.8515], ["Mg", 0.7522, 0.7212, 0.7618], ["Hf", 0.2731, 0.1927, 0.7145], ["Hf", 0.8815, 0.492, 0.871], ["O", 0.8428, 0.6676, 0.9615], ["O", 0.3295, 0.6702, 0.9641], ["Hf", 0.5008, 0.6862, 0.943], ["O", 0.7314, 0.0921, 0.7211], ["O", 0.8473, 0.3224, 0.9064], ["O", 0.9862, 0.9821, 0.9611], ["O", 0.9581, 0.3685, 0.8499], ["Hf", 0.6622, 0.1686, 0.9321], ["O", 0.1627, 0.326, 0.9628], ["Mg", 0.179, 0.6674, 0.9354], ["O", 0.4769, 0.992, 0.6696], ["Hf", 0.6201, 0.0012, 0.7606], ["O", 0.2129, 0.3369, 0.7281], ["O", 0.1689, 0.3494, 0.6684], ["O", 0.6752, 0.8426, 0.9626], ["Mg", 0.8399, 0.9905, 0.9341], ["Hf", 0.5341, 0.879, 0.8736], ["Mg", 0.6846, 0.5006, 0.9425], ["O", 0.1988, 0.5001, 0.9101], ["O", 0.5173, 0.1691, 0.9041], ["Hf", 0.0132, 0.7716, 0.8153], ["O", 0.1294, 0.6619, 0.7207], ["Hf", 0.0158, 0.8686, 0.7019], ["O", 0.6842, 0.0565, 0.8424], ["Mg", 0.3344, 0.0043, 0.936], ["O", 0.9749, 0.9726, 0.6665], ["N", 0.6789, 0.3358, 0.8461], ["Mg", 0.4173, 0.4871, 0.7454], ["Mg", 0.6084, 0.3362, 0.7601], ["O", 0.4547, 0.4671, 0.7899], ["O", 0.6645, 0.8072, 0.8469], ["O", 0.1518, 0.8357, 0.6682], ["Hf", 0.4877, 0.6539, 0.8169], ["O", 0.6737, 0.3438, 0.6694], ["N", 0.3226, 0.6754, 0.6723], ["Mg", 0.8306, 0.0078, 0.6908], ["O", 0.2287, 0.9768, 0.7195], ["O", 0.5342, 0.5207, 0.8498], ["Hf", 0.5149, 0.3258, 0.8773], ["O", 0.9602, 0.074, 0.8468], ["O", 0.0388, 0.5281, 0.7784], ["Hf", 0.5503, 0.1368, 0.8278], ["O", 0.0898, 0.6481, 0.8401], ["N", 0.3231, 0.3071, 0.8933], ["O", 0.4809, 0.3455, 0.7256], ["N", 0.5036, 0.5124, 0.9588], ["O", 0.0375, 0.6559, 0.9005], ["N", 0.3381, 0.1591, 0.9602], ["Hf", 0.7983, 0.9602, 0.8155], ["O", 0.2999, 0.615, 0.7966], ["O", 0.2786, 0.1718, 0.7677], ["O", 0.6662, 0.8405, 0.6696]]}, "definitions": "The barrier for holes is the channel's valence edge less the insulator's, and that for electrons is the insulator's conduction edge less the channel's. By our own rule, the glass's valence edge passes over one filled level for every 20 anions, which in oxides usually puts it 0.2 to 0.7 eV under the highest, and with nitrogen can put it further. Its conduction edge passes over up to as many empty levels that are spread over fewer than ten atoms.", "run_times": ["r²SCAN and HSE06 on the channel's crystal (8 atoms): 8 s on 16 vCPUs (Intel Xeon).", "melt, quench and vibrations of the glass with PET-MAD, 6 runs (109 atoms): 982 to 1,093 s each on 4 vCPUs (Intel Xeon).", "r²SCAN relaxation of the glass in the DFT code, 6 runs (109 atoms): 286 to 895 s each on 16 vCPUs (Intel Xeon).", "levels of the glass in the DFT code, once with HSE06 and twice with dielectric-dependent PBE0, 6 runs (109 atoms): 573 to 1,257 s each on 16 vCPUs (Intel Xeon).", "melt and quench of the insulator on the channel with PET-MAD, 10 runs (280 atoms): 1,103 to 1,906 s each on 16 vCPUs (AMD EPYC, Intel Xeon).", "r²SCAN relaxation of the stack in the DFT code, 10 runs (376 atoms): 201 to 757 s each on 16 vCPUs (Intel Xeon)."]}